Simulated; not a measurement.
{"formula": "BaCu2GeS4", "space_group": "P3_121", "property": "point defect", "of": {"defect": "Co on Cu's site"}, "method": {"name": "r²SCAN supercell at one k-point, searched from several starting structures in PBEsol, corrected for its size, and set against HSE06's band edges", "program": "VASP 6.6.1, with our DFT code for the band edges and the permittivity, and pydefect 0.10.1 for the correction", "known_error": "Twenty-nine levels of Ti to Cu, nearly all in tetrahedral semiconductors, were 0.2 eV from measured ones on average, but both in gaps of over 3.5 eV were 0.8 too high; formation energies were 0.5 eV off for Schottky and Frenkel pairs, nearly all in halides, and a like calculation of neutral oxygen vacancies was 0.8 eV off."}, "notes": ["Charges from +4 to −2 were calculated, in a supercell of 72 atoms whose images lie 10.8 Å apart. There, at one mean-value k-point, away from Γ, VASP relaxed 37 defect structures with PBEsol, and then, with r²SCAN, the best at each charge that the defect held. A relaxation stops, often at its first step in the second functional, once it is predicted to gain under 4 meV more in the first or 8 meV in the second, and that gain is counted. One that runs out of steps may have up to 50 meV left. The size correction (after Kumagai and Oba) uses a static permittivity of 10.3 to 10.4 by axis.", "The remaining notes are on the crystal's structure and ground state.", "A measured crystal that otherwise matches it is reported with a distortion to a lower symmetry, which the calculated one lacks.", "r²SCAN puts Cu's and Ag's filled d levels too high, so such a compound's gap is typically 0.6 to 1.1 eV too narrow, and can close."], "caution": "Some of these results are doubtful; see the notes after them.", "structure": {"cell": {"a": 6.229, "c": 15.446}, "sites": [["Ba", "3a", 0.4318, 0, "1/3"], ["Cu", "6c", 0.0684, 0.4218, 0.4221], ["Ge", "3b", 0.2886, 0, "5/6"], ["S", "6c", 0.0461, 0.5306, 0.0528], ["S", "6c", 0.0944, 0.7632, 0.498]], "relaxed_in": "r²SCAN", "starting_structure": "a measured one from the Crystallography Open Database"}, "values": {"host_band_gap_eV": 2.39, "stable_charges": [1, 0, -1], "further_charges_may_be_stable": true, "transition_levels": [{"charges": "+1/0", "above_valence_band_eV": 0.94, "below_conduction_band_eV": 1.45}, {"charges": "0/-1", "above_valence_band_eV": 2.3, "below_conduction_band_eV": 0.09}], "formation_energy_with_fermi_level_at_valence_band_top_eV": {"+1": -0.36, "0": 0.58, "-1": 2.87, "-2": 5.79}, "formation_energy_with_fermi_level_in_mid_gap_eV": 0.58, "growth_for_these_energies": {"favours_the_defect": "most", "chemical_potentials_from_elements_at_0_K_eV": {"Co": -0.19, "Cu": 0.0}, "in_equilibrium_with": ["elemental Cu", "solid Ba₂GeS₄ (structure by analogy)", "solid CoS from our own calculations", "solid Co₂Ge₃S₃ from the Materials Project"]}, "unpaired_electrons": {"+1": 3, "0": 2, "-1": 1}, "capture_of_a_carrier": {"charge_before": 1, "captures": "electron", "zero_phonon_line_eV": 1.45, "relaxation_energy_eV": 0.24, "mean_phonon_energy_meV": 26, "huang_rhys_factor": 9.3, "classical_barrier_to_nonradiative_capture_eV": 1.5, "emission_peak_if_radiative_eV": 1.21, "emission_width_at_300_K_eV": 0.27}}, "ground_state": {"method": "r²SCAN", "program": "our DFT code", "energy_above_hull_meV_per_atom": 0, "magnetic_order": "none"}, "notes_on_the_results": {"notes": ["Aligned by the mean electrostatic potential, HSE06's valence-band top lies 0.67 eV below r²SCAN's, and its conduction-band bottom 0.24 eV above r²SCAN's, whose gap is 1.48 eV with the supercell's settings. Unless it is said below, a deep level stays put while those edges move, so its depth changes by that edge's shift.", "At a charge of +1, with three unpaired electrons and 83% of the atoms' spin on one Co, it has 4 S at 2.31 to 2.34 Å, where Cu had 4 S at 2.33 to 2.39 Å. At a charge of 0, with two unpaired electrons and 95% of the atoms' spin on one Co, it has 4 S at 2.27 to 2.39 Å, where Cu had 4 S at 2.33 to 2.39 Å. At a charge of −1, with one unpaired electron and 76% of the atoms' spin on one Co, it has 4 S at 2.24 to 2.34 Å, where Cu had 4 S at 2.33 to 2.39 Å.", "At a charge of +1 the defect can capture an electron from the conduction-band bottom, which frees 1.45 eV. The atoms then move, by 2.3 amu^½ Å in mass-weighted distance, and give 0.24 eV to phonons, so the emission peaks at 1.21 eV. Of that relaxation, 0.07 eV is the correction for the cell's size, mostly for the ions' polarisation beyond it. The motion and its forces are only those within the cell. By the forces that set off that motion, the phonons' mean energy is 26 meV, and so the Huang–Rhys factor is 9.3. That makes the band 0.19 eV wide at half its height in the cold, and 0.27 eV at 300 K. The two states' parabolas cross 1.5 eV up, which is the classical barrier to capture without light. Any error in HSE06's gap passes into these energies. Stiff modes rule the phonons' mean energy, so the Huang–Rhys factor is a lower bound. This isn't the light of a transition within Co's own d or f shells, which wasn't calculated. In our tests in GaN, this method's emission peaks were 0.15 to 0.9 eV too low.", "Where Co has a partly filled d or f shell, its levels are less sure, since r²SCAN misplaces such a shell. At a charge of +2 a state with two unpaired electrons lay lowest in PBEsol, but had some of its charge in a band. So the one that was kept, with no unpaired electrons, may be an excited state, and that charge more stable than it seems.", "With the Fermi level at the valence-band top, the formation energy is 0.77 eV at a charge of +2. By these runs that charge is never stable, and in a larger cell the defect may not keep it.", "With the Fermi level less than 0.36 eV above the valence-band top its energy is below zero, so it would form until it had pushed the Fermi level back.", "At a charge of −2, where it isn't stable, the last carriers may be the band's own, which only so small a cell holds near the defect. The level (0/−1) lies inside r²SCAN's own conduction band, and would leave the gap if it moved with that edge to HSE06's. The level (0/−1) lies so near the conduction-band bottom that the charge −1 may not be stable. Only the nearest neighbours are listed, so longer bonds may be left out.", "The remaining notes are on the crystal's structure and ground state.", "The crystal's relaxation began in space group P3_1 with 24 atoms in the primitive cell, and ended within 0.03 Å of the higher symmetry of space group P3_121."]}, "run_times": {"this_property": ["Our DFT code, r²SCAN single point (24 atoms, 36 k-points): 27 s on 4 vCPUs (Intel Xeon Platinum 8259CL).", "Our DFT code, HSE06 single point with band energies (24 atoms, 36 k-points, bands at 1 k-point): 4.3 min on 16 vCPUs (AMD EPYC).", "Our DFT code, r²SCAN single point with band energies (24 atoms, 50 k-points, bands at 4 k-points): 38 s on 4 vCPUs (Intel Xeon Platinum 8488C).", "Our DFT code, r²SCAN DFPT Γ-point phonons, permittivity and Born charges with their ground state (24 atoms, 50 k-points, further k-points of its own for the field's response): 4.0 min on 16 vCPUs (AMD EPYC).", "pydefect, finite-size charge corrections, 39 runs: 2 to 3 s each on 4 vCPUs (AMD EPYC), summing to 94 s.", "Its runs, timed or not, include those on the perfect crystal, and any on an element, but not those behind its hull of competing phases."]}}